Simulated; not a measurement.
{"formula": "YTi2Si2", "space_group": "I4/mmm", "property": "Bader charges", "method": {"name": "r²SCAN, with Bader's analysis of the density", "program": "our DFT code", "known_error": "In our tests on over 100 crystals, our DFT code's and VASP's mean charges of an element differed by 0.01 e in the median, and by about 0.3 e at most, in perchlorates, where our DFT code's match a calculation with all the electrons."}, "notes": ["A Bader charge is not an oxidation state: in a salt it's usually smaller, and in an alloy it also counts how the atoms share the space.", "Our own script averages the atoms' charges, and gives any maximum of the density on a bond between two like atoms of a non-metal or metalloid to those atoms.", "Electrons between the atoms, as in an electride, count as an atom's unless the density has a maximum there.", "The remaining notes are on the crystal's structure and ground state.", "r²SCAN can give a metal moments that are too large, or that the real one lacks, and can choose the wrong order."], "caution": "The crystal's structure or ground state is in some doubt; see the notes after the results.", "structure": {"cell": {"a": 4.017, "c": 11.485}, "sites": [["Y", "2a", 0, 0, 0], ["Ti", "4d", 0, 0.5, 0.25], ["Si", "4e", 0, 0, 0.3958]], "relaxed_in": "r²SCAN", "starting_structure": "a calculated one from the Open Quantum Materials Database"}, "values": {"mean_charges_e": {"Y": 1.67, "Ti": 0.96, "Si": -1.8}, "mean_basin_volumes_Å3": {"Y": 15.7, "Ti": 13.0, "Si": 25.4}}, "ground_state": {"method": "r²SCAN", "program": "our DFT code", "energy_above_hull_meV_per_atom": 52, "magnetic_order": "antiferromagnetic"}, "notes_on_the_results": {"notes": ["The remaining notes are on the crystal's structure and ground state.", "In its magnetic order, a distortion strains the crystal by up to 0.3% and shifts atoms by up to 0.02 Å, which is averaged out in the structure that is given."]}, "run_times": {"this_property": ["Our DFT code, r²SCAN single point with Bader charges (20 atoms, 288 k-points, spin-polarised): 57 s on 16 vCPUs (AMD EPYC)."]}}